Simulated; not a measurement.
{"formula": "NH4GdP4O12", "space_group": "C2/c", "property": "Bader charges", "method": {"name": "r²SCAN, with Bader's analysis of the density", "program": "our DFT code", "known_error": "In our tests on over 100 crystals, our DFT code's and VASP's mean charges of an element differed by 0.01 e in the median, and by about 0.3 e at most, in perchlorates, where our DFT code's match a calculation with all the electrons."}, "notes": ["Sites are numbered by element in the order of the structure's list, and are given only where an element's atoms differ by 0.05 e or more.", "A Bader charge is not an oxidation state: in a salt it's usually smaller, and in an alloy it also counts how the atoms share the space.", "Our own script averages the atoms' charges, and gives any maximum of the density on a bond between two like atoms of a non-metal or metalloid to those atoms.", "The remaining notes are on the crystal's structure and ground state.", "The gap in r²SCAN is typically 20 to 30% too narrow, by our tests.", "r²SCAN can choose the wrong magnetic order, or give one to a crystal that really has none."], "caution": "The crystal's structure or ground state is in some doubt; see the notes after the results.", "structure": {"cell": {"a": 7.851, "b": 12.494, "c": 10.505, "beta": 110.31}, "sites": [["N", "4e", 0, 0.1804, 0.25], ["H", "8f", 0.0574, 0.1306, 0.3321], ["H", "8f", 0.0985, 0.2271, 0.2344], ["Gd", "4e", 0, 0.8801, 0.25], ["P", "8f", 0.0403, 0.3297, 0.9974], ["P", "8f", 0.2172, 0.4784, 0.437], ["O", "8f", 0.0559, 0.2441, 0.5998], ["O", "8f", 0.0689, 0.4281, 0.9104], ["O", "8f", 0.1001, 0.3737, 0.4347], ["O", "8f", 0.1453, 0.0079, 0.424], ["O", "8f", 0.2087, 0.3021, 0.1128], ["O", "8f", 0.2238, 0.0283, 0.682]], "relaxed_in": "r²SCAN", "starting_structure": "a measured one from the Crystallography Open Database"}, "values": {"mean_charges_e": {"N": -1.18, "H": 0.51, "Gd": 2.37, "P": 3.88, "O": -1.56}, "charges_of_unlike_sites_e": {"O1": -1.54, "O2": -1.61, "O3": -1.61, "O4": -1.54, "O5": -1.54, "O6": -1.53}, "mean_basin_volumes_Å3": {"N": 15.4, "H": 2.6, "Gd": 14.0, "P": 2.8, "O": 15.8}}, "ground_state": {"method": "r²SCAN", "program": "our DFT code", "energy_above_hull_meV_per_atom": 0, "magnetic_order": "ferromagnetic", "kind_of_order_is_decided_in_this_method": false}, "notes_on_the_results": {"notes": ["The remaining notes are on the crystal's structure and ground state.", "The magnetic order is undecided, since the lowest states are too close to rank with confidence."]}, "run_times": {"this_property": ["Our DFT code, r²SCAN single point with Bader charges (44 atoms, 100 k-points, spin-polarised): 98 s on 16 vCPUs (AMD EPYC)."]}}